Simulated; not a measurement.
{"material": "amorphous Ge₂₉As₂₂Te₄₉", "nominal_atomic_percent": {"As": 22.0, "Ge": 29.0, "Te": 49.0}, "how_its_cells_were_made": "A learned potential (a NEP) cooled 6 melts of about 100 atoms (starting temperature 1200 K) at 0.7 K/ps, under 0.3 GPa, and another, PET-MAD, annealed them. VASP, in r²SCAN+rVV10 without spin, then relaxed each glass's atoms and volume at 0 K. The melts were cooled under a load, which was chosen to bring six trial glasses near their measured densities. So fast a quench leaves more disorder than a real glass has, and the composition may really crystallise or unmix.", "cell": "Number 4 of 6. One cell's values scatter about the glass's.", "atoms_in_the_cell": {"As": 22, "Ge": 29, "Te": 49}, "structure": {"method": "A learned potential's quench, last relaxed in r²SCAN+rVV10 by our DFT code.", "cubic_cell_side_angstrom": 14.669, "positions_angstrom": {"As": [[8.78, 5.29, 13.82], [5.77, 1.78, 2.65], [8.55, 1.7, 7.49], [10.3, 9.1, 3.14], [1.21, 14.22, 0.43], [6.7, 3.01, 4.59], [8.95, 2.04, 5.07], [6.21, 3.49, 0.89], [2.59, 14.2, 4.57], [14.26, 7.08, 9.95], [3.76, 12.01, 4.19], [7.29, 4.39, 10.74], [10.1, 11.32, 11.23], [6.59, 5.8, 12.67], [4.97, 1.8, 5.95], [1.26, 10.21, 1.07], [6.57, 2.21, 11.75], [1.52, 10.9, 4.14], [8.37, 2.92, 14.54], [1.77, 8.5, 12.09], [0.38, 13.11, 4.59], [4.08, 11.67, 6.8]], "Ge": [[10.1, 14.52, 7.97], [5.47, 9.62, 12.02], [12.7, 2.03, 6.32], [0.92, 6.47, 13.39], [6.59, 0.35, 7.06], [0.66, 10.32, 13.31], [1.97, 6.6, 2.36], [13.24, 9.12, 6.97], [14.27, 5.68, 5.97], [7.72, 14.13, 11.14], [6.52, 6.62, 5.56], [9.97, 8.39, 5.58], [0.17, 2.5, 9.31], [7.4, 8.06, 11.93], [7.86, 8.88, 2.9], [1.45, 3.58, 14.55], [13.82, 13.9, 12.06], [11.53, 0.92, 9.63], [9.17, 5.48, 2.93], [2.17, 10.24, 6.44], [4.78, 1.96, 10.05], [14.34, 13.55, 2.26], [14.47, 2.9, 3.17], [0.81, 3.25, 12.06], [8.78, 14.43, 4.07], [10.92, 13.1, 3.71], [11.41, 13.0, 12.56], [8.18, 11.11, 14.37], [4.06, 7.73, 8.79]], "Te": [[7.32, 9.24, 5.48], [7.1, 13.02, 5.54], [10.06, 12.86, 0.26], [4.62, 3.53, 7.93], [13.48, 11.11, 1.69], [8.45, 8.41, 9.53], [9.2, 8.81, 13.67], [6.35, 12.04, 12.7], [6.58, 10.81, 1.74], [4.79, 2.17, 13.74], [13.88, 8.05, 4.72], [11.11, 6.92, 2.05], [12.24, 7.06, 8.28], [5.49, 14.17, 9.29], [6.87, 6.53, 2.24], [1.63, 4.81, 4.26], [12.39, 4.13, 4.64], [3.39, 5.19, 0.73], [10.35, 0.8, 11.92], [9.8, 4.61, 11.47], [11.16, 10.73, 6.69], [11.95, 13.66, 6.25], [11.97, 3.3, 8.67], [2.31, 1.65, 1.54], [2.46, 1.23, 10.95], [4.54, 10.2, 9.68], [6.58, 6.68, 8.42], [13.8, 14.32, 9.47], [3.04, 12.54, 1.27], [8.89, 12.47, 9.14], [0.42, 10.3, 8.38], [3.31, 5.74, 10.62], [1.26, 5.32, 8.7], [12.69, 10.28, 13.38], [0.71, 2.12, 6.65], [13.27, 5.89, 12.01], [3.32, 7.86, 6.1], [3.61, 8.45, 3.17], [9.91, 3.16, 1.99], [2.64, 13.83, 7.2], [12.22, 0.41, 2.38], [7.53, 0.07, 1.8], [3.79, 8.66, 13.76], [14.59, 7.67, 0.98], [9.12, 5.65, 5.57], [1.31, 12.45, 11.94], [13.76, 1.52, 13.38], [13.76, 4.21, 0.93], [12.24, 10.04, 10.56]]}}, "density": {"method": "The volume that VASP's r²SCAN+rVV10 gave after the learned potential's quench.", "known_error": "It was about 4% under the measured density in 32 chalcogenide glasses and films.", "g_per_cm3": 5.26}, "thermal_conductivity": {"method": "Calculated by the harmonic theory of Allen and Feldman, in r²SCAN+rVV10 without spin, by our plane-wave PAW DFT code. That relaxed the cell's atoms again at its volume, to 0.003 eV/Å, and found its force constants by perturbation theory, at 300 eV and Γ. They were interpolated to 4×4×4 wavevectors, with the long-ranged forces of the Born charges. A mode's diffusivity sums its couplings to the others by the heat flux, and we gave that sum's delta function a Gaussian's standard deviation of 0.33 meV, which is four spacings of the lower half of the modes. The modes have Bose–Einstein statistics, and the structure is frozen at every temperature. Anharmonicity, the long free paths of sound waves, any electrons' heat and a film's interfaces are left out.", "known_error": "It usually reads low, and it failed its check on changes. For about 35 chalcogenide glasses and films at room temperature, it gave a median of about 0.75 of the measured value, and 0.6 to 1.15 for eight in ten. Most bulk selenides read about 0.7, as did Ge₂Sb₂Te₅, the best-measured film, while one laboratory's films and two Te-rich glasses mostly read high. It followed the changes among bulk Ge–Ga–Se glasses, but among like tellurides it did worse than assuming none. Other temperatures are unchecked, and many such glasses soften or crystallise below 600 K.", "cautions": ["Some of these results are doubtful; see the notes after them."], "at_300_k_w_per_m_k": 0.14, "along_x_y_and_z_at_300_k_w_per_m_k": [0.124, 0.144, 0.154], "by_temperature_w_per_m_k": {"100 K": 0.131, "150 K": 0.136, "200 K": 0.139, "250 K": 0.14, "300 K": 0.14, "400 K": 0.141, "500 K": 0.141, "600 K": 0.141}, "notes_on_the_results": {"cautions": ["In this cell, some interpolated modes away from Γ are imaginary, and are left out."]}}, "dielectric_response": {"method": "Perturbation theory in r²SCAN+rVV10 by our DFT code, on one shifted k-point, with the ions' part from the harmonic modes at Γ. One soft mode can dominate that part in a cell.", "known_error": "These weren't checked against measurements, and defect levels in a quenched cell's gap can inflate them. In 99 chalcogenide cells the electronic constant was a median 6% above that of a method in VASP, and the static one 9%. In this cell, the program warned that the k-points may be too few for this response.", "electronic_dielectric_constant": 16.9, "static_dielectric_constant": 35.7, "mean_born_charges_e": {"As": 0.16, "Ge": 2.05, "Te": -1.29}}, "run_times": ["r²SCAN+rVV10 relaxation, perturbation theory with a field and Allen–Feldman sums in our DFT code (100 atoms): 1,197 s on 16 vCPUs (AMD EPYC)."]}